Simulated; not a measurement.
{"formula": "ThTe2I2", "space_group": "C2/m", "property": "band gap", "method": {"name": "HSE06, without phonons or spin–orbit coupling, but for the values that name the coupling", "program": "dft", "known_error": "In our tests on 150 semiconductors to which it gave 1 to 4 eV, HSE06 missed the measured gap by 0.3 eV on average, and was up to about 1 eV too narrow in ionic ones."}, "notes": ["HSE06's band edges were sought on its k-mesh, at points where the ground state's bands lie at or near their edges, and where its own levels pointed to a narrower gap. So a place that symmetry doesn't fix is usually taken from those bands, and is only rough.", "The change that spin–orbit coupling makes to the gap is from HSE06 made self-consistent with it.", "In our tests on 16 gaps under 4 eV, HSE06 with the coupling was 0.2 eV narrower than measured on average, and it can be 1 eV narrower in an ionic crystal.", "Coordinates of k are in the reciprocal axes of the conventional cell."], "structure": {"cell": {"a": 7.664, "b": 14.415, "c": 7.757, "beta": 110.69}, "sites": [["Th", "4g", 0, 0.1422, 0], ["Te", "4i", 0.1324, 0, 0.3424], ["Te", "4i", 0.3439, 0, 0.1215], ["I", "8j", 0.2294, 0.2081, 0.745]], "relaxed_in": "r²SCAN+rVV10", "starting_structure": "a measured one from the Crystallography Open Database"}, "values": {"band_gap_eV": 1.43, "gap_type": "indirect", "valence_top_at": "near k = (0.27, 0.24, −0.27)", "conduction_bottom_at": "near k = (0.5, 0, −0.51)", "least_direct_gap_eV": 1.49, "least_direct_gap_at": "near k = (0.5, 0, −0.51)", "band_gap_with_spin_orbit_eV": 1.32, "least_direct_gap_with_spin_orbit_eV": 1.35}, "ground_state": {"method": "r²SCAN+rVV10", "program": "dft", "energy_above_hull_meV_per_atom": 0, "band_gap_eV": 0.99, "band_gap_with_spin_orbit_eV": 0.91, "magnetic_order": "none"}, "notes_on_the_results": {"notes": ["At their nearest, the two edges' k-points lie 0.26 Å⁻¹ apart."]}, "run_times": {"this_property": ["HSE06 single point with band energies, 2 runs (10 atoms, bands at 2 k-points): 71 s (12 k-points) and 97 s (36 k-points) on 16 vCPUs (AMD EPYC).", "HSE06+SOC single point with band energies (10 atoms, 12 k-points, bands at 2 k-points): 2.4 min on 32 vCPUs (AMD EPYC).", "Together these used 2.0 vCPU-hours."]}}